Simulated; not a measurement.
{"formula": "Sr2Bi2O5", "space_group": "Pnma", "property": "relaxed structure and ground state", "method": {"name": "r²SCAN", "program": "VASP 6.6.1", "in_general": "The crystal is relaxed with density functional theory in VASP, a plane-wave PAW code, using r²SCAN, a meta-GGA functional, with spin. DFT starts from a learned potential's guess (PET-MAD or PET-OMat) where that lies near the starting structure, and from the starting structure too where the guess goes far. A few collinear magnetic orders are tried wherever a moment survives, and the relaxation keeps the starting symmetry unless such an order lowers it. All this is at 0 K, for perfectly ordered crystals, without zero-point energy, spin–orbit coupling, a Hubbard U or long-range dispersion forces. VASP gives the energies, forces and stresses, and our own optimiser moves the atoms and the cell, with the stress corrected for the finite cutoff.", "caveats": ["Spin–orbit coupling, which is left out, may narrow this gap. In our tests on 266 insulators with bismuth, pooled over methods from PBE and r²SCAN to hybrids and G₀W₀, it took 0.45 eV off the gap in the median, and up to 1.7.", "It has also been described in Cmcm. This is the ordered structure in its subgroup Pnma."]}, "values": {"volume_Å3_per_atom": 18.97, "density_g_per_cm3": 6.55, "formation_energy_eV_per_atom": -2.131, "cohesive_energy_eV_per_atom": 4.59, "band_gap_eV": 2.66, "least_direct_gap_eV": 2.71, "magnetic_order": "none"}, "structure": {"cell": {"a": 14.402, "b": 6.183, "c": 7.67}, "sites": [["Sr", "4c", 0.053, 0.25, 0.1234], ["Sr", "4c", 0.0661, 0.25, 0.6267], ["Bi", "4c", 0.309, 0.25, 0.3688], ["Bi", "4c", 0.3164, 0.25, 0.8836], ["O", "4c", 0.2581, 0.25, 0.6282], ["O", "8d", 0.0861, 0.51, 0.3673], ["O", "8d", 0.0928, 0.5108, 0.882]], "relaxed_in": "r²SCAN", "starting_structure": "a calculated one from the Materials Project", "before_relaxation": {"space_group": "Pnma", "cell": {"a": 14.326, "b": 6.208, "c": 7.675}, "sites": [["Sr", "4c", 0.0527, 0.25, 0.123], ["Sr", "4c", 0.0654, 0.25, 0.6266], ["Bi", "4c", 0.3068, 0.25, 0.3675], ["Bi", "4c", 0.314, 0.25, 0.884], ["O", "4c", 0.2551, 0.25, 0.6278], ["O", "8d", 0.0874, 0.5091, 0.3671], ["O", "8d", 0.0938, 0.5101, 0.882]]}}, "notes_on_the_results": {"notes": ["Relaxed Sr₂Bi₂O₅: space group Pnma, 36 atoms in the primitive cell, 18.97 Å³ per atom, 6.55 g/cm³", "Neighbours: Sr1 has 6 O (2 at 2.51, 2 at 2.52 and 2 at 2.57 Å) [distorted SrO₆ trigonal prism]. Sr2 has 7 O (4 at 2.57, 2 at 2.65 and 1 at 2.76 Å). Bi1 and Bi2 have 3 O at 2.05 to 2.13 Å [BiO₃ trigonal pyramid]. O1 has 2 Bi at 2.12 and 2.13 Å (137° apart) and 1 Sr at 2.76 Å. O2 and O3 have 1 Bi at 2.05 Å and 3 Sr at 2.51 to 2.65 Å. The shortest Sr–Bi distance is 3.52 Å, Bi–Bi 3.58 Å and Sr–Sr 3.81 Å.", "Formation energy: −2.131 eV per atom, from fcc Sr (space group Fm-3m, ferromagnetic in r²SCAN, unlike the real metal; the moments lower it by about 8 meV per atom), rhombohedral Bi (space group R-3m) and O₂ molecules.", "Magnetism: no moments survive from a start with parallel spins.", "Band gap (r²SCAN): 2.66 eV, indirect, from Γ to a point near k = (0, 0.27, 0). At their nearest, the two edges' k-points lie 0.28 Å⁻¹ apart. The least direct gap is 2.71 eV, at a point near k = (0, 0.2, 0). Spin–orbit coupling, which is left out, may narrow this gap. In our tests on 266 insulators with bismuth, pooled over methods from PBE and r²SCAN to hybrids and G₀W₀, it took 0.45 eV off the gap in the median, and up to 1.7. Here k is in the reciprocal axes of the conventional cell."]}, "run_times": {"this_calculation": ["The learned potential PET-MAD, first guess at the structure, which DFT may not use (36 atoms): 17 s on 4 vCPUs (Intel Xeon).", "VASP, r²SCAN single point (36 atoms, 8 k-points, spin-polarised, light settings): 20 min on 4 vCPUs (AMD EPYC).", "VASP, r²SCAN single point (36 atoms, 36 k-points): 10 min on 16 vCPUs (AMD EPYC).", "The learned potential PET-OMat, finite-difference Hessian to precondition DFT's relaxation (36 atoms): 13 s on 4 vCPUs (AMD EPYC).", "VASP, r²SCAN relaxation (36 atoms, 8 k-points, 4 steps): 22 min on 16 vCPUs (AMD EPYC).", "VASP, r²SCAN single point with band energies (36 atoms, 18 k-points, bands at 62 k-points): 42 min on 16 vCPUs (AMD EPYC).", "Together these used 21 vCPU-hours."]}}